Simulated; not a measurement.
{"formula": "SrSc2F8", "space_group": "C2/m", "property": "point defect", "of": {"defect": "Sr on Sc's site"}, "method": {"name": "r²SCAN supercell at one k-point, searched from several starting structures in PBEsol, corrected for its size, and set against HSE06's band edges", "program": "VASP 6.6.1, with our DFT code for the band edges and the permittivity, and pydefect 0.10.1 for the correction", "known_error": "This sort of defect wasn't checked systematically, but donors' levels deeper than 0.1 eV were 0.4 eV from measured ones on average, and anion vacancies' 0.6 eV, and localised holes were up to 0.8 eV too deep; formation energies were 0.5 eV off for Schottky and Frenkel pairs, nearly all in halides, and a like calculation of neutral oxygen vacancies was 0.8 eV off."}, "notes": ["Charges from +1 to −1 were calculated, in a supercell of 66 atoms whose images lie 9.5 Å apart. There, at one mean-value k-point, away from Γ, VASP relaxed ten defect structures with PBEsol, and then, with r²SCAN, the best at each charge that the defect held. A relaxation stops, often at its first step in the second functional, once it is predicted to gain under 4 meV more in the first or 8 meV in the second, and that gain is counted. One that runs out of steps may have up to 50 meV left. The size correction (after Kumagai and Oba) uses a static permittivity of 10.9 to 13.7 by axis.", "The remaining notes are on the crystal's structure and ground state.", "The gap of a halide in r²SCAN is typically 25 to 35% too narrow, by our tests."], "caution": "Some of these results are doubtful; see the notes after them.", "values": {"host_band_gap_eV": 8.1, "stable_charges": [0, -1], "further_charges_may_be_stable": true, "transition_levels": [{"charges": "0/-1", "above_valence_band_eV": 2.21, "below_conduction_band_eV": 5.9, "kind": "hole localised at the defect"}], "formation_energy_with_fermi_level_at_valence_band_top_eV": {"0": 1.65, "-1": 3.85}, "formation_energy_with_fermi_level_in_mid_gap_eV": -0.2, "growth_for_these_energies": {"favours_the_defect": "most", "chemical_potentials_from_elements_at_0_K_eV": {"Sr": -10.68, "Sc": -13.75}, "in_equilibrium_with": ["the phases into which the crystal would decompose, in its place", "F₂ gas at 1000 K and 1 bar", "solid ScF₃ from the Materials Project", "solid Sr₂ScF₇ from the Materials Project"]}, "opposite_growth": {"chemical_potentials_from_elements_at_0_K_eV": {"Sr": -1.51, "Sc": 0.0}, "in_equilibrium_with": ["the phases into which the crystal would decompose, in its place", "elemental Sc", "solid ScF₃ from the Materials Project", "solid Sr₂ScF₇ from the Materials Project"], "adds_to_formation_energy_eV": 4.58}, "unpaired_electrons": {"0": 1, "-1": 0}, "capture_of_a_carrier": {"charge_before": 0, "captures": "electron", "zero_phonon_line_eV": 5.9, "relaxation_energy_eV": 2.6, "mean_phonon_energy_meV": 57, "huang_rhys_factor": 45.4, "classical_barrier_to_nonradiative_capture_eV": 1.05, "emission_peak_if_radiative_eV": 3.3, "emission_width_at_300_K_eV": 1.01}}, "structure": {"cell": {"a": 6.547, "b": 9.784, "c": 4.026, "beta": 100.07}, "sites": [["Sr", "2a", 0, 0, 0], ["Sc", "4h", 0, 0.3237, 0.5], ["F", "4g", 0, 0.2593, 0], ["F", "4i", 0.3928, 0, 0.2216], ["F", "8j", 0.1894, 0.1388, 0.5674]], "relaxed_in": "r²SCAN", "starting_structure": "a calculated one from the Alexandria database"}, "ground_state": {"method": "r²SCAN", "program": "our DFT code", "energy_above_hull_meV_per_atom": 13, "magnetic_order": "none"}, "notes_on_the_results": {"notes": ["Aligned by the mean electrostatic potential, HSE06's valence-band top lies 1.06 eV below r²SCAN's, and its conduction-band bottom 0.77 eV above r²SCAN's, whose gap is 6.28 eV with the supercell's settings. Unless it is said below, a deep level stays put while those edges move, so its depth changes by that edge's shift.", "At the level (0/−1) the hole is localised on a pair of F that were 2.41 Å apart. Its energy is taken from the orbital that it empties, in the distorted cell with that orbital filled, since r²SCAN would spread it out, and moves with the valence-band top from r²SCAN to HSE06. It isn't known whether the defect can turn positive, since no starting structure put a second hole into the first one's distortion.", "At a charge of −1, it has 8 F at 2.36 to 2.43 Å, where Sc had 8 F at 2.11 to 2.18 Å. At a charge of 0 the defect has the localised hole. It is shared by two F, which close from 2.41 to 1.93 Å and hold 50% and 46% of its orbital.", "These energies put the crystal 13 meV per atom above its competing phases of other formulas, which is within the functional's error, so it is taken as level with them, which narrows the chemical potentials' range or fixes them.", "At a charge of 0 the defect can capture an electron from the conduction-band bottom, which frees 5.90 eV. The atoms then move, by 3.8 amu^½ Å in mass-weighted distance, and give 2.60 eV to phonons, so the emission peaks at 3.30 eV. Of that relaxation, 0.62 eV is the correction for the cell's size, mostly for the ions' polarisation beyond it. The motion and its forces are only those within the cell. By the forces that set off that motion, the phonons' mean energy is 57 meV, and so the Huang–Rhys factor is 45. That makes the band 0.91 eV wide at half its height in the cold, and 1.01 eV at 300 K. The two states' parabolas cross 1.0 eV up, which is the classical barrier to capture without light. Any error in HSE06's gap passes into these energies. Stiff modes rule the phonons' mean energy, so the Huang–Rhys factor is a lower bound. The electron is taken from its band's edge, though by this method it first traps itself in this crystal, by 1.24 eV, which would lower the zero-phonon line by as much. In our tests in GaN, this method's emission peaks were 0.15 to 0.9 eV too low.", "By this method a hole also traps itself in the perfect crystal, by 1.87 eV, so no more than the rest of its depth binds it to the defect.", "With the Fermi level at the valence-band top, the formation energy is 3.13 eV at a charge of +1. By these runs that charge is never stable, and in a larger cell the defect may not keep it.", "F₂ is taken as no richer than at 1000 K and 1 bar, and all else is at 0 K. With the Fermi level less than 4.25 eV below the conduction-band bottom its energy is below zero, so it would form until it had pushed the Fermi level back.", "Only the nearest neighbours are listed, so longer bonds may be left out. HSE06 often makes so wide a gap too narrow, by a few tenths of an eV or, in the widest, by over 2 eV, so levels may lie further from one edge or both than is given, and one just inside the true gap may be missed. The edges' error also passes into the formation energies of charged states, and of those with a shallow or localised carrier."]}, "run_times": {"this_property": ["Our DFT code, r²SCAN single point (11 atoms, 80 k-points): 13 s on 4 vCPUs (Intel Xeon).", "Our DFT code, HSE06 single point with band energies (11 atoms, 45 k-points, bands at 3 k-points): 24 s on 16 vCPUs (AMD EPYC).", "Our DFT code, r²SCAN single point with band energies (11 atoms, 175 k-points, bands at 4 k-points): 20 s on 4 vCPUs (Intel Xeon).", "Our DFT code, r²SCAN DFPT Γ-point phonons, permittivity and Born charges with their ground state (11 atoms, 80 k-points, further k-points of its own for the field's response): 18 s on 16 vCPUs (AMD EPYC).", "pydefect, finite-size charge corrections, 17 runs: 2 to 4 s each on 4 vCPUs, summing to 43 s.", "Its runs, timed or not, include those on the perfect crystal, and any on an element, but not those behind its hull of competing phases."]}}